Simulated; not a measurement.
{"formula": "SrCa3Hf4O12", "space_group": "Pm", "property": "refractive index and optical absorption", "method": {"name": "r²SCAN by independent particles, moved to HSE06's gap, without excitons, local fields, phonons or spin–orbit coupling", "program": "dft", "known_error": "In our tests on 54 crystals with direct gaps over 1.2 eV, it missed the refractive index measured below the gap by 3% on average, while Abbe numbers were about a quarter too high, and absorption near the edge was often only half the measured."}, "notes": ["The onsets share the error of HSE06's gap. In our tests on 19 crystals other than halides to which it gave over 6 eV, HSE06 missed the measured gap, mostly an edge of absorption, by 0.65 eV on average, and was usually too narrow.", "The remaining notes are on the crystal's structure and ground state.", "The gap in r²SCAN is typically 20 to 30% too narrow, by our tests."], "caution": "Some of these results are doubtful; see the notes after them.", "values": {"refractive_index_at_long_wavelengths": 1.96, "electronic_permittivity": 3.82, "refractive_index_at_589_nm": 1.99, "refractive_index_at_589_nm_by_polarisation": {"along b": 1.98, "at 29° from c": 1.99, "at 29° from a": 1.99}, "birefringence_at_long_wavelengths": 0.015, "birefringence_at_589_nm": 0.016, "abbe_number": 45, "onset_of_direct_absorption_at_1_per_μm_eV": 6.2, "onset_above_band_gap_eV": 0.13, "onset_of_direct_absorption_at_10_per_μm_eV": 6.48, "direct_absorption_at_589_nm_per_μm": 0, "efficiency_of_an_ideal_solar_cell_0.5_μm_thick_by_direct_absorption_percent": 0.0}, "structure": {"cell": {"a": 5.61, "b": 8.022, "c": 5.752, "beta": 89.91}, "sites": [["Sr", "1a", -0.0015, 0, -0.0039], ["Ca", "1a", 0.4754, 0, 0.5063], ["Ca", "1b", 0.4986, 0.5, 0.415], ["Ca", "1b", 0.9782, 0.5, 0.9064], ["Hf", "2c", 0.4884, 0.2531, 0.9591], ["Hf", "2c", 0.9896, 0.2522, 0.4565], ["O", "1a", 0.5664, 0, 0.9201], ["O", "1a", 0.8894, 0, 0.4405], ["O", "1b", 0.0891, 0.5, 0.4894], ["O", "1b", 0.3858, 0.5, 1.0015], ["O", "2c", 0.1965, 0.2093, 0.7491], ["O", "2c", 0.2914, 0.1982, 0.2582], ["O", "2c", 0.6947, 0.3063, 0.6648], ["O", "2c", 0.7904, 0.3024, 0.1591]], "relaxed_in": "r²SCAN", "starting_structure": "a calculated one from the Materials Project"}, "ground_state": {"method": "r²SCAN", "program": "dft", "energy_above_hull_meV_per_atom": 8, "magnetic_order": "none"}, "notes_on_the_results": {"notes": ["Every transition is moved up by 1.10 eV, which makes the least direct gap 6.07 eV, as in HSE06. That is also its band gap.", "The transition across r²SCAN's least direct gap, at Γ, is weak: its Kane energy 2|p|²/m is 0.77 eV, as a mean over polarisations. That is summed over the 2 transitions within about 0.03 eV of the lowest. The first transition at that point whose mean Kane energy is 1 eV or more lies 0.19 eV higher.", "Some polarisation reaches 1 per μm at 6.13 eV, and at 6.24 eV all of them do, a spread of 0.11 eV. The first polarisation lies at 9° from c and the last nearly perpendicular to the bc plane, 84° apart.", "Up to 13 eV, the mean ε₂, smoothed, has peaks of 6.2 at 8.5 eV and 4.2 at 11.8 eV.", "Spin–orbit coupling, which is left out, narrows the least direct gap by 0.08 eV, and may move the onsets by as much."]}, "run_times": {"this_property": ["HSE06 single point with band energies (20 atoms, 24 k-points, bands at 5 k-points): 49 s on 16 vCPUs (Intel Xeon).", "r²SCAN single point with independent-particle optics, 2 runs (20 atoms, 72 k-points): 70 s (1 k-point for the optics, 77 empty bands) and 22 min (98 empty bands) on 4 vCPUs (Intel Xeon 6975P-C).", "Together these used 1.8 vCPU-hours."]}}